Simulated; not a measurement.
{"material": "MoN on AlAs(110)", "family": "semiconductors under one contact", "design": {"semiconductor": "AlAs", "face": "(110)", "contact": "MoN"}, "name": "MoN on AlAs(110)", "semiconductor": "AlAs", "semiconductor_face": "(110)", "contact": "MoN", "contact_structure": "rock salt", "contact_space_group": "Fm-3m", "spin": "none, so any magnetic order is left out", "terminating_element": null, "segregated_element": null, "method": "Periodic cells of alternating semiconductor and contact, each with two interfaces and its own orientation of the contact, which takes the strain. The learned potential PET-MAD chose each cell's endings and arrangement. Our DFT code then relaxed all but the semiconductor's middle in r²SCAN (PAW, 480 eV). A barrier joins r²SCAN's Fermi level to the bulk's HSE06 band edges through the electrostatic potential in that middle, with spin–orbit coupling in the valence edge. It and the interface energy are means of the cell's two interfaces. The interface energy is against the bulk semiconductor and a bulk supercell of the strained contact that is free to distort, at the chemical potentials given, which are in the middle of any range that is left free, and against the pure element for any added atoms. That supercell has the area in which the cell was searched, and is at least 8 Å thick. The interface energy with no reservoir has each cell at the potentials that favour it least, of those that the two crystals allow. A relaxation has settled once its forces are under 0.12 eV/Å and the next step promises under 0.03 eV, or once they are under 0.35 eV/Å and two steps have gained under 0.03 eV.", "check_against_measurements": {"summary": "The calculated electron barriers were compared with 84 published values, for cleanly laid metals and a few silicides on 16 semiconductors, and their difference between two semiconductors under one contact was 0.42 eV off (root mean square), or 0.38 eV without two partly finished cases. Diamond, SiC, GaN and ZnO were then set aside, as their barriers had been 0.6 to 1.2 eV off in separate checks of changing the contact, and on the other eleven it was 0.30 eV off, against 0.58 eV for predicting none, with barriers that were 0.16 eV too low on average, and nearly 0.4 eV on ZnS, ZnTe and CdTe. The difference between two contacts on one III–V crystal was worse than predicting none, and so was that between two nitrides or other such compounds on Si or Ge. On Ge, counting a later comparison, six of the seven contacts that were calculated under 0.35 eV measure 0.49 to 0.60. The ordered alloys, InAs, GaSb, AlSb, AlP, BP, BAs, BeTe, CdSe, the polar faces of CdS, compound contacts on any of these but Si and Ge, hole barriers, interface energies and the effect of changing the face are unchecked.", "properties": {"electron barrier": {"bar": "missed, with an error in a change of 0.42 eV, against a bar of 0.40 and 1.50 for predicting no change, once two partly finished cases are counted", "least_change_taken_as_resolved": "0.45 eV"}}, "failed": {"a barrier's change between two contacts on one III–V crystal": "an error in a change of 0.22 eV, against a bar of 0.40 and 0.17 for predicting no change", "a barrier's change between two nitrides or other such compounds on Si or Ge": "an error in a change of 0.36 eV, against a bar of 0.40 and 0.26 for predicting no change"}}, "notes": ["with one cell, the barrier is that of the arrangement found, and another search could give a different one", "arsenic's chemical potential is against its layers as r²SCAN relaxed them, which lie much further apart than in grey arsenic", "every interface is clean and at 0 K; the search lets the outer 3 to 4 Å of each crystal mix, which for a reactive metal can take up most or all of the contact, as that may be only 11 Å thick", "the search is short and can miss the lowest arrangement, and the barriers have no image lowering or band bending", "the k-mesh is shifted to leave out the zone's centre, so states at a band's very edge aren't sampled; a negative barrier means that the Fermi level lies in the band, and its size is rough", "VASP supplied the band edges' small steps from the k-mesh to the true extrema, and the spin–orbit shift"], "caution": "Some of these results are doubtful; see the notes after them.", "electron_barrier_eV": 0.82, "hole_barrier_eV": 1.17, "hse06_band_gap_eV": 1.99, "interface_energy_J_per_m2": 0.4, "interface_energy_with_no_reservoir_J_per_m2": 0.81, "values_are": "means over the cells", "cells_without_a_result": 0, "barrier_standard_error_eV": 0.18, "barrier_standard_error_is": "from the difference between a cell's two interfaces", "chemical_potentials_against_the_elements_eV": {"Al": -0.63, "As": -0.63, "Mo": -0.08, "N": -0.08}, "cells": [{"contact_face": "(111)", "contact_strains_percent": [4.5, -2.0], "area_angstrom2": 91.1, "formula": "Al57As51Mo54N64", "electron_barrier_eV": 0.82, "hole_barrier_eV": 1.17, "interface_energy_J_per_m2": 0.4, "rough_electron_barriers_at_the_semiconductors_upper_and_lower_faces_from_the_field_in_its_middle_eV": [0.64, 1.0], "k_mesh": [4, 2, 1], "largest_force_eV_per_angstrom": 0.532, "relaxation_settled": false, "thickest_mixed_layer_angstrom": 0.0, "contact_atoms": 118, "contact_atoms_over_3.6_angstrom_from_the_semiconductors": 69, "structure_from_the_learned_potential": {"lattice_angstrom": [[8.028, 0.0, 0.0], [0.0, 11.353, 0.0], [1.01, -5.201, 40.465]], "species": ["N", "N", "N", "N", "N", "N", "N", "N", "N", "N", "N", "Mo", "Mo", "Mo", "Mo", "Mo", "Mo", "Mo", "Mo", "Mo", "Mo", "N", "N", "N", "N", "N", "N", "N", "N", "N", "As", "Al", "Al", "Al", "Al", "As", "Al", "Al", "As", "Al", "Al", "As", "As", "As", "As", "As", "Al", "As", "Al", "Al", "Al", "As", "Al", "Al", "Al", "Al", "As", "As", "As", "As", "Al", "As", "Al", "As", "Al", "As", "Al", "As", "Al", "As", "Al", "As", "Al", "As", "Al", "As", "Al", "As", "Al", "As", "Al", "As", "Al", "As", "Al", "As", "Al", "As", "Al", "As", "Al", "As", "Al", "As", "Al", "As", "Al", "As", "Al", "As", "Al", "As", "Al", "As", "Al", "As", "Al", "As", "Al", "As", "Al", "As", "Al", "As", "Al", "As", "As", "As", "As", "As", "Al", "Al", "Al", "Al", "Al", "Al", "Al", "Al", "As", "As", "As", "As", "As", "Al", "Al", "Al", "Al", "Al", "N", "N", "N", "N", "N", "N", "N", "N", "N", "N", "N", "Mo", "Mo", "Mo", "Mo", "Mo", "Mo", "Mo", "Mo", "Mo", "Mo", "Mo", "N", "N", "N", "N", "N", "N", "N", "N", "N", "N", "N", "Mo", "Mo", "Mo", "Mo", "Mo", "Mo", "Mo", "Mo", "Mo", "Mo", "Mo", "N", "N", "N", "N", "N", "N", "N", "N", "N", "N", "N", "Mo", "Mo", "Mo", "Mo", "Mo", "Mo", "Mo", "Mo", "Mo", "Mo", "Mo", "N", "N", "N", "N", "N", "N", "N", "N", "N", "N", "N", "Mo", "Mo", "Mo", "Mo", "Mo", "Mo", "Mo", "Mo", "Mo", "Mo", "Mo"], "cartesian_positions_angstrom": [[4.39, 3.534, -17.462], [5.884, 9.797, -17.662], [6.6, 1.614, -17.412], [7.539, 4.715, -17.461], [3.781, 0.599, -17.256], [2.47, 5.834, -17.502], [5.19, 6.858, -17.614], [1.738, 2.549, -17.56], [0.013, 8.063, -17.395], [0.926, 10.697, -17.563], [3.125, 8.758, -17.423], [5.695, 5.06, -16.452], [7.066, 11.118, -16.507], [7.947, 2.954, -16.353], [1.927, 0.793, -16.2], [2.602, 3.997, -16.22], [3.912, 10.278, -16.1], [0.757, 6.215, -16.23], [6.472, 7.778, -16.144], [1.435, 8.891, -16.106], [3.554, 7.197, -15.918], [3.994, 5.312, -15.286], [0.985, 4.406, -15.191], [7.538, 9.481, -15.163], [0.039, 1.038, -15.049], [6.915, 6.209, -15.102], [4.802, 8.511, -15.113], [2.264, 10.467, -14.992], [5.494, 11.258, -15.027], [6.279, 3.493, -14.951], [3.012, 2.124, -14.311], [6.239, 1.542, -14.324], [0.623, 10.798, -14.115], [4.59, 3.957, -14.147], [7.535, 4.73, -14.102], [1.87, 7.332, -14.15], [5.914, 9.675, -14.046], [2.203, 2.875, -12.076], [0.136, 9.918, -11.991], [2.148, 8.506, -11.974], [6.134, 2.481, -11.899], [0.032, 4.087, -11.871], [4.274, 4.174, -11.803], [4.618, 9.242, -11.772], [5.798, 7.402, -10.192], [2.207, 1.318, -10.131], [7.885, 5.799, -10.146], [1.934, 7.059, -10.028], [4.203, 11.133, -10.047], [0.176, 11.316, -10.025], [4.0, 5.758, -9.988], [6.138, 1.241, -9.859], [2.035, 2.816, -8.105], [1.984, 8.476, -8.015], [6.046, 2.846, -8.013], [6.004, 8.562, -8.011], [8.013, 4.318, -8.104], [4.037, 4.268, -8.031], [0.027, 9.914, -8.01], [3.975, 9.894, -7.968], [0.0, 0.0, -6.021], [6.021, 7.095, -6.021], [0.0, 5.676, -6.021], [6.021, 1.419, -6.021], [4.014, 0.0, -6.021], [2.007, 7.095, -6.021], [4.014, 5.676, -6.021], [2.007, 1.419, -6.021], [2.007, 2.838, -4.014], [0.0, 9.934, -4.014], [2.007, 8.514, -4.014], [0.0, 4.257, -4.014], [6.021, 2.838, -4.014], [4.014, 9.934, -4.014], [6.021, 8.514, -4.014], [4.014, 4.257, -4.014], [4.014, 5.676, -2.007], [2.007, 1.419, -2.007], [4.014, 0.0, -2.007], [2.007, 7.095, -2.007], [8.028, 5.676, -2.007], [6.021, 1.419, -2.007], [8.028, 0.0, -2.007], [6.021, 7.095, -2.007], [6.021, 8.514, 0.0], [4.014, 4.257, 0.0], [6.021, 2.838, 0.0], [4.014, 9.934, 0.0], [2.007, 8.514, 0.0], [0.0, 4.257, 0.0], [2.007, 2.838, 0.0], [0.0, 9.934, 0.0], [0.0, 0.0, 2.007], [6.021, 7.095, 2.007], [0.0, 5.676, 2.007], [6.021, 1.419, 2.007], [4.014, 0.0, 2.007], [2.007, 7.095, 2.007], [4.014, 5.676, 2.007], [2.007, 1.419, 2.007], [2.007, 2.838, 4.014], [0.0, 9.934, 4.014], [2.007, 8.514, 4.014], [0.0, 4.257, 4.014], [6.021, 2.838, 4.014], [4.014, 9.934, 4.014], [6.021, 8.514, 4.014], [4.014, 4.257, 4.014], [4.014, 5.676, 6.021], [2.007, 1.419, 6.021], [4.014, 0.0, 6.021], [2.007, 7.095, 6.021], [0.0, 5.676, 6.021], [6.021, 1.419, 6.021], [0.0, 0.0, 6.021], [6.021, 7.095, 6.021], [0.008, 4.173, 7.898], [0.012, 9.835, 7.993], [4.036, 4.372, 8.177], [3.985, 9.917, 8.01], [5.973, 2.91, 7.98], [2.068, 2.91, 7.99], [5.99, 8.458, 8.096], [2.041, 8.422, 8.068], [7.964, 0.291, 9.522], [4.053, 5.65, 10.438], [3.873, 11.467, 9.916], [7.951, 5.445, 9.917], [1.916, 6.932, 10.026], [6.149, 7.099, 10.14], [5.939, 1.475, 10.012], [1.902, 1.587, 10.086], [4.241, 9.645, 11.374], [2.357, 8.279, 12.018], [7.548, 7.686, 12.2], [7.267, 4.577, 12.199], [6.401, 1.553, 12.406], [1.473, 2.428, 12.383], [0.869, 8.852, 13.054], [7.708, 2.853, 13.067], [0.23, 6.076, 13.086], [2.396, 3.885, 13.16], [4.108, 10.161, 13.187], [5.715, 4.995, 13.227], [6.946, 11.348, 13.329], [3.209, 7.162, 13.348], [4.867, 1.874, 13.403], [6.288, 8.133, 13.527], [1.946, 1.011, 13.524], [3.756, 5.327, 13.27], [7.311, 9.682, 14.274], [1.32, 7.199, 14.508], [0.874, 4.612, 14.512], [5.092, 11.348, 14.49], [3.293, 2.366, 14.526], [2.585, 10.534, 14.515], [4.513, 8.614, 14.56], [6.803, 6.33, 14.597], [5.823, 3.305, 14.621], [0.222, 1.18, 14.671], [4.1, 4.285, 15.073], [0.706, 10.644, 15.592], [2.643, 8.686, 15.719], [2.129, 5.792, 15.837], [5.906, 9.894, 15.825], [1.371, 2.748, 15.597], [6.276, 1.512, 15.683], [5.03, 6.78, 15.626], [7.197, 4.504, 15.814], [7.839, 7.892, 15.862], [3.469, 0.66, 15.767], [1.623, 0.953, 16.874], [7.154, 11.348, 16.843], [3.979, 10.164, 16.698], [2.713, 3.986, 16.69], [7.69, 2.664, 16.807], [4.717, 2.188, 16.957], [3.532, 7.012, 17.02], [0.305, 6.016, 16.706], [5.26, 4.945, 16.752], [1.04, 9.124, 17.14], [5.95, 8.066, 16.977], [2.352, 10.654, 18.079], [7.168, 9.574, 18.135], [4.325, 8.677, 18.212], [2.915, 2.208, 18.139], [0.05, 1.246, 18.387], [5.147, 11.562, 17.935], [3.687, 5.272, 18.207], [0.909, 4.231, 17.956], [6.081, 3.37, 18.118], [1.561, 7.246, 18.103], [6.642, 6.326, 18.114], [1.259, 2.761, 19.487], [6.151, 1.518, 19.422], [3.632, 0.458, 19.431], [1.802, 5.484, 19.443], [7.373, 4.652, 19.385], [4.353, 3.49, 19.343], [2.461, 8.807, 19.312], [7.99, 8.0, 19.285], [4.91, 6.87, 19.241], [0.583, 10.657, 19.31], [5.569, 10.157, 19.455], [1.74, 0.798, 20.57], [6.992, 11.266, 20.642], [3.807, 9.988, 20.612], [2.677, 4.02, 20.618], [7.471, 2.815, 20.56], [4.396, 1.9, 20.7], [3.047, 6.996, 20.536], [0.183, 6.239, 20.581], [5.42, 5.097, 20.362], [0.946, 9.117, 20.774], [6.152, 8.24, 20.469], [0.702, 4.354, 21.626], [5.691, 3.319, 21.625], [2.653, 2.265, 21.846], [1.389, 7.358, 22.133], [6.451, 6.461, 21.879], [3.918, 5.349, 21.865], [2.278, 10.486, 22.066], [7.198, 9.555, 22.075], [4.466, 8.071, 21.702], [0.068, 1.262, 22.024], [5.118, 11.347, 21.773]]}, "structure_relaxed_in_r2scan": {"lattice_angstrom": [[8.028, 0.0, 0.0], [0.0, 11.353, 0.0], [0.947, -5.128, 40.487]], "species": ["N", "N", "N", "N", "N", "N", "N", "N", "N", "N", "N", "Mo", "Mo", "Mo", "Mo", "Mo", "Mo", "Mo", "Mo", "Mo", "Mo", "N", "N", "N", "N", "N", "N", "N", "N", "N", "As", "Al", "Al", "Al", "Al", "As", "Al", "Al", "As", "Al", "Al", "As", "As", "As", "As", "As", "Al", "As", "Al", "Al", "Al", "As", "Al", "Al", "Al", "Al", "As", "As", "As", "As", "Al", "As", "Al", "As", "Al", "As", "Al", "As", "Al", "As", "Al", "As", "Al", "As", "Al", "As", "Al", "As", "Al", "As", "Al", "As", "Al", "As", "Al", "As", "Al", "As", "Al", "As", "Al", "As", "Al", "As", "Al", "As", "Al", "As", "Al", "As", "Al", "As", "Al", "As", "Al", "As", "Al", "As", "Al", "As", "Al", "As", "Al", "As", "Al", "As", "As", "As", "As", "As", "Al", "Al", "Al", "Al", "Al", "Al", "Al", "Al", "As", "As", "As", "As", "As", "Al", "Al", "Al", "Al", "Al", "N", "N", "N", "N", "N", "N", "N", "N", "N", "N", "N", "Mo", "Mo", "Mo", "Mo", "Mo", "Mo", "Mo", "Mo", "Mo", "Mo", "Mo", "N", "N", "N", "N", "N", "N", "N", "N", "N", "N", "N", "Mo", "Mo", "Mo", "Mo", "Mo", "Mo", "Mo", "Mo", "Mo", "Mo", "Mo", "N", "N", "N", "N", "N", "N", "N", "N", "N", "N", "N", "Mo", "Mo", "Mo", "Mo", "Mo", "Mo", "Mo", "Mo", "Mo", "Mo", "Mo", "N", "N", "N", "N", "N", "N", "N", "N", "N", "N", "N", "Mo", "Mo", "Mo", "Mo", "Mo", "Mo", "Mo", "Mo", "Mo", "Mo", "Mo"], "cartesian_positions_angstrom": [[4.45, 3.442, -17.408], [5.936, 9.682, -17.63], [6.583, 1.544, -17.538], [7.566, 4.711, -17.677], [3.893, 0.326, -17.232], [2.526, 5.823, -17.584], [5.153, 6.879, -17.434], [1.788, 2.488, -17.51], [0.122, 7.963, -17.418], [0.963, 10.64, -17.644], [3.126, 8.801, -17.366], [5.748, 5.009, -16.476], [7.122, 11.097, -16.512], [7.941, 2.859, -16.382], [1.944, 0.666, -16.255], [2.798, 4.111, -16.263], [3.921, 10.142, -15.87], [0.732, 6.017, -16.343], [6.566, 7.761, -16.081], [1.51, 8.912, -16.003], [3.703, 7.399, -15.907], [4.076, 5.349, -15.27], [1.071, 4.26, -15.257], [7.613, 9.479, -15.138], [0.078, 1.052, -15.11], [6.988, 6.162, -15.09], [4.972, 8.504, -14.913], [2.263, 10.445, -14.821], [5.567, 11.226, -14.949], [6.331, 3.465, -14.949], [3.156, 2.108, -14.387], [6.153, 1.55, -14.321], [0.631, 10.855, -14.099], [4.663, 4.016, -14.119], [7.654, 4.659, -14.156], [1.878, 7.25, -14.205], [6.072, 9.691, -13.937], [2.299, 2.842, -12.141], [0.076, 9.885, -11.991], [2.138, 8.49, -12.027], [6.229, 2.485, -11.89], [0.13, 4.09, -11.894], [4.347, 4.142, -11.764], [4.585, 9.246, -11.727], [5.818, 7.405, -10.194], [2.193, 1.312, -10.152], [7.922, 5.782, -10.156], [1.946, 7.073, -10.044], [4.175, 11.132, -10.035], [0.156, 11.299, -10.016], [4.011, 5.761, -9.996], [6.128, 1.234, -9.848], [2.031, 2.809, -8.126], [1.999, 8.477, -8.02], [6.041, 2.842, -8.017], [6.016, 8.554, -8.014], [8.008, 4.319, -8.101], [4.028, 4.27, -8.033], [0.038, 9.908, -7.997], [3.988, 9.893, -7.953], [0.0, 0.0, -6.021], [6.021, 7.095, -6.021], [0.0, 5.676, -6.021], [6.021, 1.419, -6.021], [4.014, 0.0, -6.021], [2.007, 7.095, -6.021], [4.014, 5.676, -6.021], [2.007, 1.419, -6.021], [2.007, 2.838, -4.014], [0.0, 9.934, -4.014], [2.007, 8.514, -4.014], [0.0, 4.257, -4.014], [6.021, 2.838, -4.014], [4.014, 9.934, -4.014], [6.021, 8.514, -4.014], [4.014, 4.257, -4.014], [4.014, 5.676, -2.007], [2.007, 1.419, -2.007], [4.014, 0.0, -2.007], [2.007, 7.095, -2.007], [8.028, 5.676, -2.007], [6.021, 1.419, -2.007], [8.028, 0.0, -2.007], [6.021, 7.095, -2.007], [6.021, 8.514, 0.0], [4.014, 4.257, 0.0], [6.021, 2.838, 0.0], [4.014, 9.934, 0.0], [2.007, 8.514, 0.0], [0.0, 4.257, 0.0], [2.007, 2.838, 0.0], [0.0, 9.934, 0.0], [0.0, 0.0, 2.007], [6.021, 7.095, 2.007], [0.0, 5.676, 2.007], [6.021, 1.419, 2.007], [4.014, 0.0, 2.007], [2.007, 7.095, 2.007], [4.014, 5.676, 2.007], [2.007, 1.419, 2.007], [2.007, 2.838, 4.014], [0.0, 9.934, 4.014], [2.007, 8.514, 4.014], [0.0, 4.257, 4.014], [6.021, 2.838, 4.014], [4.014, 9.934, 4.014], [6.021, 8.514, 4.014], [4.014, 4.257, 4.014], [4.014, 5.676, 6.021], [2.007, 1.419, 6.021], [4.014, 0.0, 6.021], [2.007, 7.095, 6.021], [0.0, 5.676, 6.021], [6.021, 1.419, 6.021], [0.0, 0.0, 6.021], [6.021, 7.095, 6.021], [0.002, 4.165, 7.882], [0.02, 9.846, 7.991], [4.037, 4.369, 8.187], [3.992, 9.92, 8.001], [5.973, 2.892, 8.0], [2.062, 2.904, 7.995], [6.0, 8.474, 8.098], [2.046, 8.421, 8.076], [7.963, 0.285, 9.547], [4.087, 5.683, 10.455], [3.872, 11.416, 9.954], [7.954, 5.416, 9.92], [1.919, 6.92, 10.012], [6.197, 7.112, 10.134], [5.93, 1.452, 10.044], [1.91, 1.56, 10.07], [4.286, 9.609, 11.419], [2.352, 8.28, 12.008], [7.535, 7.771, 12.226], [7.229, 4.605, 12.216], [6.379, 1.596, 12.452], [1.452, 2.444, 12.342], [0.888, 8.883, 13.061], [7.714, 2.871, 13.013], [0.2, 6.132, 13.044], [2.355, 3.909, 13.087], [4.151, 10.149, 13.211], [5.726, 5.01, 13.298], [6.952, 11.391, 13.36], [3.167, 7.125, 13.307], [4.834, 1.958, 13.418], [6.282, 8.221, 13.547], [1.926, 1.037, 13.498], [3.726, 5.308, 13.296], [7.311, 9.743, 14.366], [1.286, 7.229, 14.501], [0.849, 4.67, 14.501], [5.106, 11.372, 14.519], [3.273, 2.32, 14.507], [2.59, 10.518, 14.49], [4.465, 8.602, 14.59], [6.801, 6.397, 14.564], [5.854, 3.383, 14.784], [0.22, 1.246, 14.69], [4.003, 4.176, 15.001], [0.745, 10.737, 15.592], [2.598, 8.689, 15.714], [2.096, 5.785, 15.808], [5.796, 9.773, 15.885], [1.398, 2.786, 15.652], [6.288, 1.563, 15.644], [4.945, 6.745, 15.558], [7.226, 4.573, 15.84], [7.818, 7.94, 15.873], [3.456, 0.625, 15.763], [1.551, 1.003, 16.854], [7.007, 11.266, 16.699], [3.881, 10.125, 16.644], [2.82, 4.049, 16.723], [7.682, 2.761, 16.78], [4.739, 2.177, 17.062], [3.487, 6.99, 17.022], [0.292, 6.103, 16.671], [5.334, 5.147, 16.839], [1.007, 9.146, 17.176], [5.911, 7.93, 17.03], [2.279, 10.65, 18.111], [7.147, 9.558, 18.112], [4.292, 8.655, 18.183], [2.901, 2.202, 18.092], [-0.019, 1.179, 18.234], [5.127, 11.501, 17.921], [3.7, 5.284, 18.224], [0.951, 4.244, 18.042], [6.091, 3.378, 18.11], [1.559, 7.283, 18.107], [6.631, 6.27, 18.177], [1.24, 2.72, 19.56], [6.099, 1.549, 19.292], [3.64, 0.407, 19.417], [1.754, 5.505, 19.498], [7.389, 4.629, 19.432], [4.342, 3.503, 19.323], [2.398, 8.826, 19.321], [7.95, 7.994, 19.306], [4.874, 6.901, 19.309], [0.519, 10.63, 19.326], [5.516, 10.114, 19.467], [1.711, 0.857, 20.6], [6.855, 11.321, 20.586], [3.787, 9.983, 20.64], [2.672, 4.019, 20.471], [7.386, 2.813, 20.572], [4.466, 1.826, 20.653], [3.026, 7.022, 20.524], [0.165, 6.24, 20.578], [5.421, 5.047, 20.381], [0.914, 9.128, 20.765], [6.096, 8.239, 20.502], [0.611, 4.347, 21.719], [5.491, 3.362, 21.685], [2.761, 2.4, 21.784], [1.362, 7.39, 22.134], [6.43, 6.378, 21.921], [3.868, 5.44, 21.813], [2.284, 10.547, 22.132], [7.194, 9.546, 22.094], [4.435, 8.034, 21.764], [-0.112, 1.375, 22.127], [5.123, 11.27, 21.783]]}}], "notes_on_the_results": {"notes": ["the relaxation of cell 1 stopped before it had settled, so those values aren't a fully relaxed interface's", "at this strain the contact's ideal crystal is unstable, and distorts in the cell as it does in the bulk; the interface energy is rough, since a thin film needn't distort just as that bulk does, and each 0.03 eV an atom between them is worth about 0.3 J/m², or 31% of a typical 1 J/m²", "the search could add or remove atoms at the chemical potentials given, as if from a reservoir, and the interface energy includes what that gained; had the two crystals been their only source, with pure elements left over, the same cells would give 0.81 J/m², or less if those elements reacted in turn", "the learned potential has this contact's own cell up to 44% from r²SCAN's, so its choice of cells is less sure"]}, "run_times": ["structure search with the learned potential PET-MAD, 4 runs (211 to 307 atoms): 684 to 1,317 s each on 16 vCPUs (AMD EPYC, Intel Xeon).", "r²SCAN relaxation in our DFT code (226 atoms): 1,808 s on 16 vCPUs (AMD EPYC).", "r²SCAN single point in our DFT code (226 atoms): 237 s on 60 vCPUs (AMD EPYC).", "relaxation of the strained bulk contact with the learned potential PET-MAD (2 atoms): 16 s on 4 vCPUs (AMD EPYC).", "relaxations of a shaken bulk supercell with the learned potential PET-MAD (88 atoms): 107 s on 16 vCPUs (Intel Xeon).", "r²SCAN relaxation of a bulk supercell of the contact in our DFT code (88 atoms): 113 s on 16 vCPUs (AMD EPYC).", "r²SCAN single point of a bulk supercell of the contact in our DFT code, 2 runs (88 atoms): 21 to 469 s each on 16 vCPUs (AMD EPYC, Intel Xeon).", "r²SCAN single points of the bulk references in our DFT code (2 atoms): 6 s on 16 vCPUs (AMD EPYC)."]}